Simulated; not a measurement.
{"formula": "Sc6NiSi2", "space_group": "P-62m", "property": "a calculation that gave no result", "of": {"calculation": "magnetocrystalline anisotropy", "settings": {"functional": "r2SCAN", "self-consistent": false}}, "method": {"name": "magnetocrystalline anisotropy, for the crystal as relaxed in r²SCAN", "program": "dft"}, "notes": ["The remaining notes are on the crystal's structure and ground state.", "r²SCAN can give a metal moments that are too large, or that the real one lacks, and can choose the wrong order."], "structure": {"cell": {"a": 7.418, "c": 3.741}, "sites": [["Sc", "3f", 0.4073, 0, 0], ["Sc", "3g", 0.7493, 0, 0.5], ["Ni", "1a", 0, 0, 0], ["Si", "2d", "1/3", "2/3", 0.5]], "relaxed_in": "r²SCAN", "starting_structure": "a calculated one from the Open Quantum Materials Database"}, "ground_state": {"method": "r²SCAN", "program": "dft", "energy_above_hull_meV_per_atom": 50, "magnetic_order": "ferromagnetic"}, "notes_on_the_results": {"notes": ["The anisotropy is not settled, since the spins' response to spin–orbit coupling could not be solved."]}, "run_times": {"this_calculation": ["r²SCAN single point with force-theorem magnetic anisotropy, stopped by an error (9 atoms, 250 k-points, spin-polarised): 33 s on 16 vCPUs (AMD EPYC)."]}}